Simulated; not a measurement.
{"formula": "Al4SiC4", "space_group": "P6_3mc", "property": "refractive index and optical absorption", "method": {"name": "r²SCAN by independent particles, moved to HSE06's gap, without excitons, local fields, phonons or spin–orbit coupling", "program": "dft", "known_error": "In our tests on 54 crystals with direct gaps over 1.2 eV, it missed the refractive index measured below the gap by 3% on average, while Abbe numbers were about a quarter too high, and absorption near the edge was often only half the measured."}, "notes": ["The onsets share the error of HSE06's gap. In our tests on 150 semiconductors to which it gave 1 to 4 eV, HSE06 missed the measured gap by 0.3 eV on average, and was up to about 1 eV too narrow in ionic ones.", "The remaining notes are on the crystal's structure and ground state.", "The gap in r²SCAN is typically 20 to 30% too narrow, by our tests."], "caution": "Some of these results are doubtful; see the notes after them.", "values": {"refractive_index_at_long_wavelengths": 2.59, "electronic_permittivity": 6.72, "refractive_index_at_589_nm": 2.71, "refractive_index_at_589_nm_by_polarisation": {"across c": 2.64, "along c": 2.84}, "birefringence_at_long_wavelengths": 0.168, "birefringence_at_589_nm": 0.201, "abbe_number": null, "onset_of_direct_absorption_at_1_per_μm_eV": 3.68, "onset_above_band_gap_eV": 1.74, "onset_of_direct_absorption_at_10_per_μm_eV": 4.3, "direct_absorption_at_589_nm_per_μm": 0, "efficiency_of_an_ideal_solar_cell_0.5_μm_thick_by_direct_absorption_percent": 2.3}, "structure": {"cell": {"a": 3.276, "c": 21.687}, "sites": [["Al", "2a", 0, 0, 0], ["Al", "2b", "1/3", "2/3", 0.0849], ["Al", "2b", "1/3", "2/3", 0.3035], ["Al", "2b", "1/3", "2/3", 0.8956], ["Si", "2a", 0, 0, 0.1858], ["C", "2a", 0, 0, 0.1], ["C", "2a", 0, 0, 0.3488], ["C", "2b", "1/3", "2/3", 0.2132], ["C", "2b", "1/3", "2/3", 0.9836]], "relaxed_in": "r²SCAN", "starting_structure": "a measured one from the Crystallography Open Database"}, "ground_state": {"method": "r²SCAN", "program": "dft", "energy_above_hull_meV_per_atom": 51, "magnetic_order": "none"}, "notes_on_the_results": {"notes": ["Every transition is moved up by 0.51 eV, which makes the least direct gap 2.67 eV, as in HSE06. The band gap in HSE06 is 1.93 eV, and without phonons nothing is absorbed between the two.", "The transition across r²SCAN's least direct gap, at M, is weak: its Kane energy 2|p|²/m is 0.15 eV, as a mean over polarisations (0.23 across c and 0.00 along c). The first transition at that point whose mean Kane energy is 1 eV or more lies 1.45 eV higher.", "Direct absorption that is under 1 per μm, but can still matter in a thick piece, begins at the least direct gap of 2.67 eV.", "Some polarisation reaches 1 per μm at 3.51 eV, and at 3.87 eV all of them do, a spread of 0.36 eV. By axis, it is first reached at 3.87 eV across c and 3.51 eV along c.", "Up to 10 eV, the mean ε₂, smoothed, has a peak of 14 at 6.8 eV.", "The mean index rises by 0.0913 from 656 to 486 nm, for an Abbe number of 18.7, which doesn't count, since the crystal absorbs at or near those wavelengths.", "Sunlight (AM1.5G) offers 16.1 mA/cm² above the band gap of 1.93 eV, of which a film 500 nm thick on a mirror, with no reflection at its front, absorbs 1.6. With only the radiative loss of a perfect absorber with that gap, a film's efficiency would be 2.3%. That counts only direct absorption. With so indirect a gap a real film also absorbs with a phonon's help, as silicon does, and could be far more efficient.", "The remaining notes are on the crystal's structure and ground state.", "Learned potentials relaxed some other structures of this formula and put them higher, and DFT didn't calculate them, so one may still be lower."]}, "run_times": {"this_property": ["HSE06 single point (18 atoms, 128 k-points): 38 s on 16 vCPUs (AMD EPYC).", "r²SCAN single point with independent-particle optics, 2 runs (18 atoms, 162 k-points): 8 s (1 k-point for the optics, 25 empty bands) and 2.1 min (48 empty bands) on 4 vCPUs (AMD EPYC).", "Together these used 19 vCPU-minutes."]}}